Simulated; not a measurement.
{"formula": "Fr2UF7", "space_group": "C2/c", "property": "relaxed structure and formation energy", "method": {"name": "r²SCAN+U (U = 1 eV on uranium)", "program": "dft", "known_error": "On oxides and halides of Ce and uranium in our tests, it missed measured formation enthalpies by 0.04 eV per atom on average."}, "notes": ["DFT took every step of the relaxation. No distortion of lower symmetry was looked for, except any that an order of spins or orbitals brings, so the crystal may be unstable against one.", "The values with spin–orbit coupling rest on a further run, with no atom moved and the spins started along c. All the others leave it out.", "The hull is built from a list of measured and predicted phases of these elements, in the same method. Most of those were relaxed by a learned potential and then loosely by DFT, which in a few left the potential's cell as it was.", "The energies of the metals with a U, and of O₂, F₂ and Cl₂, each have a shift that is fitted to measured formation enthalpies.", "In our tests on fluorides of Cr and Co, the method favoured the metal's higher valence by about 0.2 eV per metal atom, which bears on the energy above the hull.", "A label such as F1 counts that element's sites, in the structure's order.", "Nearly all the compounds of Fr from which the hull is built are copies of like elements' compounds, so a missing competing phase is likelier than usual.", "The moments on uranium are the spins alone, without the orbital moment, which opposes the spin and is usually as large or larger. The real moments on uranium, and their order, may be quite different, or they may vanish.", "Francium and uranium have no stable isotopes, so this crystal is radioactive.", "The formation energy isn't corrected for spin–orbit coupling.", "In our tests on UO₂, CeO₂ and CeF₃, the gap in r²SCAN+U was about 1 to 3 eV too narrow (against the measured gaps in Chen and Kaltsoyannis, J. Phys. Chem. C 126, 11426, 2022; Lukens et al., Chemical Science, 2023; and Itoh et al., Journal of Luminescence, 2009).", "With spin–orbit coupling a gap in r²SCAN+U is usually too narrow, so it needn't be nearer the real one than the gap without.", "r²SCAN+U can choose the wrong magnetic order, or give one to a crystal that really has none."], "caution": "Some of these results are doubtful; see the notes after them.", "values": {"formation_energy_eV_per_atom": -3.522, "energy_above_hull_meV_per_atom": 0, "band_gap_eV": 1.79, "gap_is_direct": true, "least_direct_gap_eV": 1.79, "density_g_per_cm3": 7.06, "volume_Å3_per_atom": 19.22, "magnetic_order": "antiferromagnetic", "kind_of_order_is_decided_in_this_method": false, "net_moment_μB_per_formula_unit": 0.0, "band_gap_with_spin_orbit_eV": 1.57, "dimensions_of_bonding": 3, "is_polar": false, "nearest_neighbours_Å": {"U–F": 2.15, "Fr–F": 3.05}, "neighbours": {"Fr": "10 F at 3.05 to 3.43 Å [1 more F at 3.94 Å]", "U": "9 F (7 at 2.15 to 2.24 and 2 at 2.65 Å)", "F1": "1 U at 2.24 Å and 4 Fr (2 at 3.10 and 2 at 3.31 Å)", "F2": "2 U at 2.20 and 2.65 Å (121° apart) and 2 Fr at 3.05 and 3.43 Å", "F3": "1 U at 2.16 Å and 3 Fr (1 at 3.19, 1 at 3.25 and 1 at 3.29 Å)", "F4": "1 U at 2.15 Å and 3 Fr (1 at 3.11, 1 at 3.12 and 1 at 3.17 Å)"}, "lowest_mixture_of_other_formulas": [{"formula": "Fr3UF8", "space_group": "I4/mmm", "share_of_atoms": 0.6, "formation_energy_eV_per_atom": -3.405, "structure_is_by_analogy": true}, {"formula": "FrUF6", "space_group": "R-3", "share_of_atoms": 0.4, "formation_energy_eV_per_atom": -3.66, "structure_is_by_analogy": true}], "energy_above_that_mixture_meV_per_atom": -15}, "structure": {"cell": {"a": 14.512, "b": 7.438, "c": 8.355, "beta": 121.53}, "sites": [["Fr", "8f", 0.17, 0.0123, 0.1286], ["U", "4e", 0, 0.4612, 0.25], ["F", "4e", 0, 0.1605, 0.25], ["F", "8f", 0.0668, 0.3814, 0.0774], ["F", "8f", 0.1059, 0.3143, 0.7988], ["F", "8f", 0.1576, 0.3697, 0.465]], "relaxed_in": "r²SCAN+U (U = 1 eV on uranium)", "before_relaxation": {"source": "a guess, made by putting other elements into another crystal's structure, with its cell estimated from like compounds, by learned potentials and a fit to DFT's volumes", "space_group": "C2/c", "cell": {"a": 14.897, "b": 7.423, "c": 9.508, "beta": 127.22}, "sites": [["Fr", "8f", 0.173, 0.0359, 0.1076], ["U", "4e", 0, 0.439, 0.25], ["F", "4e", 0, 0.1416, 0.25], ["F", "8f", 0.0778, 0.3825, 0.1243], ["F", "8f", 0.11, 0.3222, 0.826], ["F", "8f", 0.1586, 0.3676, 0.4987]]}}, "notes_on_the_results": {"notes": ["Through its 9 F, U shares edges with 2 U. That count leaves out Fr.", "The formation energy is relative to bcc Fr (a calculated form, as the solid has never been made), uranium's fitted energy and F₂'s fitted energy.", "Another structure of this formula, one built by analogy with a form of Cs₂PaF₇, in space group C2/c too but with its atoms arranged differently, lies 7 meV per atom above the crystal.", "The magnetic order is undecided, since the lowest states are too close to rank with confidence.", "Occupations of the f shells' natural orbitals, out of 1 for each spin, with U = 1 eV on uranium: U, majority 0.99, 0.15, 0.14, 0.12, 0.10 × 2, 0.08 and minority 0.12 × 3, 0.09, 0.08 × 2, 0.04. These 5f orbitals are found without spin–orbit coupling, which would mix them, so the real states are combinations of them.", "The electrons with a U may settle in several states, and this is the lowest that a search found in this cell.", "The band gap is direct, at the zone-boundary point k = (1, 0, 0). The conduction bands are as low at the zone-boundary point k = (1, 0, −0.5), to within 0.01 eV. Here k is in the reciprocal axes of the conventional cell."]}, "run_times": {"relaxation_and_ground_state": ["r²SCAN+U single point, 6 runs (20 atoms): from 52 s (3×3×3 k-mesh, light settings) to 2.1 min (30 k-points, spin-polarised, light settings) on 4 vCPUs (Intel Xeon), summing to 8.8 min.", "r²SCAN+U single point, 28 runs (spin-polarised): from 13 s (20 atoms, 36 k-points, light settings) to 4.0 min (40 atoms, 64 k-points, light settings) on 16 vCPUs, summing to 34 min.", "r²SCAN+U single point (40 atoms, 60 k-points, spin-polarised): 13 min on 32 vCPUs (Intel Xeon).", "r²SCAN+U search for the lowest filling of the orbitals, 2 runs (20 atoms, 8 k-points, spin-polarised, light settings): 2.0 to 3.7 min each on 4 vCPUs (Intel Xeon).", "r²SCAN+U relaxation, 4 runs (20 atoms, 3×3×3 k-mesh, spin-polarised): from 52 s (2 steps) to 29 min (12 steps) on 16 vCPUs, summing to 45 min.", "r²SCAN+U relaxation, 4 runs (spin-polarised): from 6.3 min (40 atoms, 18 k-points, 2 steps) to 52 min (40 atoms, 18 k-points, 18 steps) on 32 vCPUs (Intel Xeon), summing to 2.0 h.", "r²SCAN+U relaxation, with its SCF unconverged, 6 runs (spin-polarised): from 2.3 min (40 atoms, 18 k-points) to 34 min (20 atoms, 120 k-points, 8 steps) on 16 vCPUs, summing to 97 min.", "r²SCAN+U single point, with its SCF unconverged (40 atoms, 60 k-points, spin-polarised): 10 min on 16 vCPUs (AMD EPYC).", "r²SCAN+U single point with band energies, 3 runs (20 atoms, spin-polarised): from 63 s (3×3×3 k-mesh, bands at 13 k-points) to 9.6 min (120 k-points, bands at 125 k-points) on 16 vCPUs (Intel Xeon), summing to 15 min.", "r²SCAN+U+SOC single point with band energies, 2 runs (20 atoms, 3×3×3 k-mesh): 11 min (bands at 13 k-points) and 65 min (with a search for the band edges over many further k-points) on 16 vCPUs (Intel Xeon).", "Together these used 146 vCPU-hours."]}}